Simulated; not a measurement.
{"formula": "C6H11ClNO2Rh", "space_group": "P-1", "property": "effective masses", "method": {"name": "r²SCAN+rVV10 without spin–orbit coupling or phonons, as the bare bands' conductivity masses, averaged over each edge's carriers at 300 K", "program": "The DFT code and BoltzTraP2 26.3.1"}, "notes": ["A carrier's mass is the harmonic mean over directions.", "The distance to the next band is the least at one k-point, among the states within 0.1 eV of the edge.", "A density-of-states mass gives the effective density of states at 300 K, and can lie under the conductivity mass where a band isn't parabolic.", "Values are capped at 50 mₑ. A heavier mass is only rough, and the interpolation's noise can make it far too light.", "Coordinates of k are in the reciprocal axes of the conventional cell.", "The remaining notes are on the crystal's structure and ground state.", "In a crystal of molecules, the gap in r²SCAN+rVV10 was typically 35 to 45% narrower than by G₀W₀ in our tests."], "values": {"electron_mass_mₑ": 7.5, "electron_masses_by_direction_mₑ": {"at 2° from [1−10]": 4.2, "at 4° from [110]": 9.8, "normal to the ab plane": 16}, "electron_density_of_states_mass_mₑ": 7.9, "effective_density_of_conduction_states_at_300_K_per_cm3": 5.5e+20, "conduction_bottom_at": "near k = (0.36, 0.35, −0.13)", "distance_to_the_next_conduction_band_eV": 0.07, "hole_mass_mₑ": 39, "hole_masses_by_direction_mₑ": {"at 7° from a": 16, "at 8° from [1−1−1]": "over 50", "at 22° from [01−1]": "over 50"}, "hole_density_of_states_mass_mₑ": 16, "effective_density_of_valence_states_at_300_K_per_cm3": 1.7e+21, "valence_top_at": "zone-boundary point k = (0.5, 0.5, 0.5)", "distance_to_the_next_valence_band_eV": 0.11}, "structure": {"cell": {"a": 7.021, "b": 7.297, "c": 10.33, "alpha": 80.66, "beta": 83.06, "gamma": 61.49}, "sites": [["N", "2i", 0.1336, 0.261, 0.1914], ["H", "2i", 0.0582, 0.0756, 0.8522], ["H", "2i", 0.1351, 0.8183, 0.9319], ["H", "2i", 0.0931, 0.3444, 0.1003], ["H", "2i", 0.1885, 0.86, 0.7606], ["H", "2i", 0.2062, 0.9561, 0.2769], ["H", "2i", 0.2128, 0.5495, 0.2801], ["H", "2i", 0.2688, 0.9793, 0.1065], ["H", "2i", 0.2905, 0.5428, 0.1105], ["H", "2i", 0.395, 0.1518, 0.3119], ["H", "2i", 0.4667, 0.1504, 0.1423], ["H", "2i", 0.4909, 0.4414, 0.2273], ["Rh", "2i", 0.128, 0.5449, 0.6845], ["C", "2i", 0.0133, 0.7329, 0.5394], ["C", "2i", 0.0713, 0.9236, 0.8419], ["C", "2i", 0.1469, 0.0536, 0.1839], ["C", "2i", 0.3343, 0.4563, 0.2082], ["C", "2i", 0.3469, 0.2419, 0.2155], ["C", "2i", 0.3591, 0.3651, 0.5856], ["O", "2i", 0.0591, 0.1485, 0.5513], ["O", "2i", 0.4963, 0.7489, 0.4741], ["Cl", "2i", 0.2664, 0.315, 0.8772]], "relaxed_in": "r²SCAN+rVV10", "starting_structure": "a measured one from the Crystallography Open Database"}, "ground_state": {"method": "r²SCAN+rVV10", "program": "dft", "energy_above_hull_meV_per_atom": 163, "magnetic_order": "none"}, "notes_on_the_results": {"notes": ["The conduction band comes within 0.02 eV of its bottom at the zone-boundary point k = (0.5, 0.5, 0) too.", "The valence band comes within 0.02 eV of its top at the zone-boundary point k = (0.5, 0.5, 0) too.", "Holes, whose edge lies at the zone-boundary point k = (0.5, 0.5, 0.5): 16.0 mₑ at 7° from a, 74 at 8° from [1−1−1] and 530 at 22° from [01−1], with a harmonic mean of 38.5. Their band comes within 0.02 eV of that edge at the zone-boundary point k = (0.5, 0.5, 0), where the gap counts as direct. Their density-of-states mass, with all bands and valleys, is 16.3 mₑ. At the edge's own wavevector, the next band lies 0.12 eV lower. Among the states within 0.1 eV of the edge, that vertical distance falls to about 0.11 eV.", "The remaining notes are on the crystal's structure and ground state.", "Its volume ends 7% smaller than in the measured structure from which it began. The calculation leaves out thermal and zero-point expansion."], "on_the_method": {"known_error": "We have no test on crystals of molecules or on bands as narrow as its electrons' and holes', whose masses depend strongly on the functional, and whose real carriers often hop as small polarons."}}, "run_times": {"this_property": ["r²SCAN+rVV10 single point with band energies, 6 runs (44 atoms, 24 k-points): from 7 s (bands at 1 k-point) to 32 s (bands at 301 k-points) on 16 vCPUs, summing to 2.0 min.", "BoltzTraP2, band interpolation and Boltzmann transport (44 atoms, 5 bands, 375 irreducible k-points): 6 s on 4 vCPUs (AMD EPYC).", "Together these used 33 vCPU-minutes."]}}